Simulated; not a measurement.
{"property": "XPS core-level shifts at a defect", "host": "wurtzite AlN", "formula": "AlN", "space_group": "P6_3mc", "defect": "Ga on a site of Al next to Hf on a site of Al", "symbol": "Ga_Al–Hf_Al(-1)", "charge": -1, "series": ["Core-level shifts of Ga in wurtzite AlN", "Core-level shifts of Hf in wurtzite AlN", "Core-level shifts of the host's atoms around a guest on a site of Al next to Hf on a site of Al in wurtzite AlN"], "method": "Every value is calculated by DFT, and not measured, in the plane-wave PAW program VASP 6.6.1. The cell has 160 sites, on a lattice from r²SCAN in our DFT code, with one mean-value k-point, a cutoff of 410 eV, a finer grid for the density than usual and the PAW files Al_GW, Ga_d_GW, Hf_sv_GW and N. The start is the lowest state of this charge in an earlier search of many sites, shapes and spins, in r²SCAN and HSE06. Its relaxation is in the meta-GGA r²SCAN, as a closed shell. That state's bonds, charges and core levels are used to choose at most three atoms, within 5.5 Å of the defect. On that structure, r²SCAN, the screened hybrid HSE06 and the GGA PBEsol give each one's binding energy as the difference of two total energies (ΔSCF), without and with a whole core hole. Its electron leaves the cell, the valence electrons relax, and the atoms and the other core electrons are held. The hole has no spin, and there is no spin–orbit coupling. Such an energy holds a constant of the PAW file, so only its shift is given, from a reference in the same supercell. Our own code aligns each cell with the perfect one by its far atoms' core levels, and takes out the potential of a charged defect's images, as Kumagai and Oba's point charges (Phys. Rev. B 89, 195205) in the crystal's calculated static permittivity. Bader charges are from critic2, with the smooth valence density summed in the whole density's basins, so they can differ from all-electron ones. The warm-ups start from neutral atoms' density, which in a charged cell draws a harmless warning from VASP's mixer (BRMIX).", "definitions": "A positive shift is to a higher binding energy. It's that between two peaks of one sample, with one Fermi level, in the limit of few defects. A defect that moves the Fermi level also moves all the peaks together, which isn't counted. A charged defect's own potential is counted, with no screening by free carriers or by a nearby defect of the other sign. The initial-state part is from the Kohn–Sham core level in the ground state, and the screening part is the rest, which is negative where the electrons screen the hole better than at the reference. The final state is the one that an SCF with a closed shell reached, and there are no satellites, widths or intensities. Few atoms lie beside a dilute defect, so a shift doesn't show that its peak could be seen. A small v is a vacancy.", "lab_check": "This method missed its lab check, whose mark was a mean miss of 25%. On 36 shifts of a host's atom with one or two known bonds changed, r²SCAN's mean miss was 0.63 eV, or 56% of the measured shifts' mean size (59% in HSE06 and 52% in PBEsol). Of the 34 that were measured at 0.3 eV or more, it gave 33 the right sign and 1 almost no shift, but it gave the smaller shift of Si–H in silicon the wrong sign. All are lines of O, C, Si, Ge or As, so no metal's line was checked, and none was measured at a lone defect in a bulk crystal. They are of the same bond at a surface, at an interface or in a film, where its strain, screening and charge differ. Our shift was too large in 13 of the 14 where our defect was charged (mostly O–H), and too small in 15 of the 22 where it was neutral. On 6 shifts between two forms of a guest, mostly in heavily doped or implanted samples, r²SCAN's mean miss was 2.55 eV (89%), with every sign right. Most of that miss is from two shifts in SiO₂ between forms of opposite charge, which it made about 2.5 times too large.", "known_error": "In our tests in r²SCAN, a cell about twice as large moved 35 shifts at 16 charged defects by a mean 0.02 eV (1.5% of their mean size) and at most 0.08, and 12 shifts at 6 neutral ones by a mean 0.04 eV (6%) and at most 0.15, at a deep defect in silicon. A cutoff of 600 eV with harder PAW files for the light elements moved 20 shifts by a mean 0.01 eV (0.7%). Like atoms' core levels in the perfect cells differ by up to 0.04 eV, and mostly by under 0.01, so a shift of under 0.1 eV means little. Searching 61 defects again, with three times the random moves, found a lower state at 7 of their 183 stable charges (4%).", "notes": ["In our tests on a few gas molecules, this PAW file for Hf, with its frozen core, made Hf 4f shifts from the HfO₂ molecule's line about 0.3 eV (19%) larger than all-electron ΔSCF's in PySCF."], "lines": [{"line": "Ga 2p", "atom": "Ga1", "which": "the defect's own Ga", "neighbours_in_r²SCAN": "3 N at 2.02 to 2.07 Å", "Bader_charge_in_r²SCAN_e": 0.7, "against": "the line of Ga_Al(0) in the same crystal", "shift_eV": {"r²SCAN": -1.42, "HSE06": -1.39, "PBEsol": -1.34}, "agreement_between_methods": "The three methods agree on the sign. They span 0.08 eV, or 6% of their mean size.", "parts_in_r²SCAN_eV": {"initial_state": -1.03, "screening": -0.39}, "alignment_and_images_included_in_r²SCAN_eV": -0.31, "reference_sites_in_r²SCAN": [{"neighbours": "4 N at 1.94 to 1.95 Å", "Bader_charge_e": 1.6}]}, {"line": "Hf 4f", "atom": "Hf2", "which": "the defect's own Hf", "neighbours_in_r²SCAN": "4 N at 2.02 to 2.19 Å", "Bader_charge_in_r²SCAN_e": 2.14, "against": "the line of Hf_Al(+1) in the same crystal", "shift_eV": {"r²SCAN": -1.83, "HSE06": -1.88, "PBEsol": -1.7}, "agreement_between_methods": "The three methods agree on the sign. They span 0.18 eV, or 10% of their mean size.", "parts_in_r²SCAN_eV": {"initial_state": -1.53, "screening": -0.3}, "alignment_and_images_included_in_r²SCAN_eV": -0.79, "reference_sites_in_r²SCAN": [{"neighbours": "5 N at 2.02 to 2.92 Å", "Bader_charge_e": 2.25}]}, {"line": "N 1s", "atom": "N4", "which": "the N whose bonds the defect changes most, or one of several such, which is on or near a site of its own, 2.0 Å from the nearest part of the defect", "neighbours_in_r²SCAN": "3 Al at 1.79 to 1.95 Å and 1 Hf at 2.02 Å", "Bader_charge_in_r²SCAN_e": -2.2, "against": "the line of N in the perfect crystal", "shift_eV": {"r²SCAN": -2.09, "HSE06": -2.09, "PBEsol": -1.95}, "agreement_between_methods": "The three methods agree on the sign. They span 0.14 eV, or 7% of their mean size.", "parts_in_r²SCAN_eV": {"initial_state": -1.85, "screening": -0.24}, "alignment_and_images_included_in_r²SCAN_eV": -0.3, "reference_sites_in_r²SCAN": [{"neighbours": "4 Al at 1.89 to 1.90 Å", "Bader_charge_e": -2.41}]}], "structure_in_r²SCAN": {"shape": "One Ga lies on a 4-fold site of Al, with 3 N at 2.02 to 2.07 Å. One Hf lies on a 4-fold site of Al, with 4 N at 2.02 to 2.19 Å. Those two atoms are 2.71 Å apart. Of the host's other atoms, these have drawn together: N–Al from 3.08 to 1.95 Å.", "largest_force_eV_per_Å": 0.03, "triplet_above_the_closed_shell_at_this_structure_and_k_point_eV": 1.14, "nearest_and_most_shifted_atoms": {"columns": "atom, x, y and z (Å from the defect's middle), Bader charge (e), and initial-state shift (eV; Al 2p, Ga 2p, Hf 4f and N 1s) from its own site in the perfect crystal, or for one of the defect's own atoms from its reference", "rows": ["Ga1 0.664 0.384 -1.117 +0.70 -1.03", "Hf2 -0.664 -0.383 1.117 +2.14 -1.53", "N3 2.362 -0.465 -1.819 -2.24 -0.46", "N4 1.022 0.595 1.664 -2.20 -1.85", "N5 0.783 2.283 -1.815 -2.23 -0.45", "N6 -2.440 0.541 0.659 -2.23 -0.18", "N7 -0.753 -2.387 0.657 -2.24 -0.19", "N8 -0.992 -0.571 -1.922 -2.27 -0.82", "N9 -0.812 -0.469 3.298 -2.26 -0.71", "Al10 0.849 0.492 3.608 +2.44 -0.59", "Al11 -0.795 -2.295 -1.257 +2.41 -0.42", "Al12 -2.388 0.458 -1.258 +2.41 -0.42", "Al13 -0.753 3.112 -1.156 +2.41 -0.37", "Al14 2.315 -2.211 -1.165 +2.41 -0.33", "Al15 -0.811 -0.468 -3.742 +2.41 -0.59", "Al16 2.461 -0.460 1.484 +2.41 -0.70", "Al17 0.831 2.370 1.486 +2.41 -0.70", "N18 2.498 -0.537 3.384 -2.40 -1.01", "N19 0.779 2.436 3.387 -2.40 -1.01", "N20 0.796 0.460 5.647 -2.40 -0.61"]}, "references": {"Ga_Al(0)": "One Ga lies on a 4-fold site of Al, with 4 N at 1.94 to 1.95 Å.", "Hf_Al(+1)": "One Hf lies on a 4-fold site of Al, with 5 N at 2.02 to 2.92 Å."}, "primitive_cell_Å": ["3.1071 0.0000 0.0000", "-1.5536 2.6908 0.0000", "0.0000 0.0000 4.9789"], "supercell_matrix": [[-4, 0, 0], [1, -2, 2], [2, 5, 0]], "nearest_image_Å": 12.4}, "run_times": ["r²SCAN relaxation in VASP, with core levels and a triplet's single point, 3 runs (160 atoms): 549 to 936 s each on 16 vCPUs (AMD EPYC, Intel Xeon).", "r²SCAN relaxation of the perfect cell in VASP, with core levels (160 atoms): 212 s on 16 vCPUs (AMD EPYC).", "r²SCAN single point in VASP, and its Bader charges in critic2, 4 runs (160 atoms): 266 to 478 s each on 16 vCPUs (AMD EPYC).", "r²SCAN single points without a core hole and with each, in VASP, from a semilocal warm-up, 4 runs (160 atoms): 349 to 1,193 s each on 16 vCPUs (AMD EPYC, Intel Xeon).", "HSE06 single point without a core hole, in VASP, from a semilocal warm-up, 4 runs (160 atoms): 420 to 705 s each on 16 vCPUs (AMD EPYC, Intel Xeon).", "HSE06 single point with a core hole, in VASP, from a semilocal warm-up, 6 runs (160 atoms): 332 to 913 s each on 16 vCPUs (AMD EPYC, Intel Xeon).", "PBEsol single points without a core hole and with each, in VASP, from a semilocal warm-up, 4 runs (160 atoms): 110 to 708 s each on 16 vCPUs (AMD EPYC, Intel Xeon).", "PBEsol single point without a core hole, in VASP, from a semilocal warm-up (160 atoms): 184 s on 16 vCPUs (AMD EPYC)."]}